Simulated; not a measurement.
{"formula": "IrAgGa4", "space_group": "Cmmm", "property": "Mössbauer parameters", "of": {"nucleus": "193Ir"}, "method": {"name": "r²SCAN", "program": "dft", "known_error": "These runs use's own PAW data, which differ from the ground state's."}, "notes": ["Spin–orbit coupling is left out, which can move the gradients at and beside Ir. In our tests it moved some heavy elements' by next to nothing, and Bi's in Bi₂Se₃ by over half."], "values": {"sites": {"Ir": {"isomer_shift_mm_per_s": -0.43, "quadrupole_splitting_mm_per_s": 1.83, "Vzz_1e21_V_per_m2": 11.0, "asymmetry": 0.72, "Vzz_axis": "along a"}}}, "structure": {"cell": {"a": 6.58, "b": 11.073, "c": 2.882}, "sites": [["Ir", "2a", 0, 0, 0], ["Ag", "2b", 0.5, 0, 0], ["Ga", "8q", 0.225, 0.1398, 0.5]], "relaxed_in": "r²SCAN", "starting_structure": "a calculated one from the Alexandria database"}, "ground_state": {"method": "r²SCAN", "program": "dft", "energy_above_hull_meV_per_atom": 97, "magnetic_order": "none"}, "notes_on_the_results": {"notes": ["The parameters are for atoms at rest. Velocities are for the γ ray of 73 keV. The splitting has the sign of eQVzz, for the ground level's tabulated quadrupole moment Q of +751 mb (Stone, IAEA, INDC(NDS)-0833, 2021).", "By Löwdin's projections in the DFT code, Ir's d orbitals hold 8.11 electrons, and dxy + dx²−y² − (dxz + dyz)/2 − dz² is −0.09, with z along the axis of Vzz. These counts move charge from anions to cations, so they compare only between sites with like neighbours, and to about 0.03 electron. A positive imbalance makes Vzz more positive, but uneven p orbitals, which aren't counted, often outweigh it.", "The isomer shift is against Ir metal, from the density at the nucleus by a straight line that is fitted to the measured shifts of 7 sites. So few sites make the known error itself unsure, and five of them are complex ions, which we calculated in salts of our own choice."]}, "run_times": {"this_property": ["r²SCAN single point with electric field gradients (6 atoms, 3,840 k-points): 32 s on 4 vCPUs (Intel Xeon).", "r²SCAN single point with electric field gradients on a coarser k-mesh as a check (6 atoms, 1,728 k-points): 38 s on 4 vCPUs (Intel Xeon).", "r²SCAN single point (6 atoms, 896 k-points): 33 s on 4 vCPUs (Intel Xeon).", "Together these used 6.9 vCPU-minutes."]}}